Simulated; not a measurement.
{"formula": "Ru2MnGa", "space_group": "Fm-3m", "property": "relaxed structure and ground state", "method": {"name": "B3LYP", "program": "dft", "in_general": "The crystal is relaxed with density functional theory in a plane-wave PAW code, using B3LYP, a hybrid functional that was fitted to molecules, with a fifth of exact exchange, with spin. DFT starts from a learned potential's guess (PET-MAD or PET-OMat) where that lies near the starting structure, and from the starting structure too where the guess goes far. A few collinear magnetic orders are tried wherever a moment survives, and the relaxation keeps the starting symmetry unless such an order lowers it. All this is at 0 K, for perfectly ordered crystals, without zero-point energy, spin–orbit coupling, a Hubbard U or long-range dispersion forces. Here r²SCAN relaxes each crystal first and searches its magnetic orders. B3LYP then relaxes it again on a coarser k-mesh, and its energy is corrected to the usual mesh by the change that r²SCAN shows between the two. In HSE06, where we tested it, that leaves an error of about 2 meV per atom in an insulator, and up to 20 in a metal. Where both functionals give a crystal no moments and a gap of over 0.15 eV, and r²SCAN shows that the coarser mesh displaces its structure, that is corrected in the same way.", "caveats": ["In a magnetic alloy or element, B3LYP has several states of the d orbitals, and one of lower symmetry may lie below this one. In our tests in HSE06 one did in four of eight such metals, by 0.04 to 0.21 eV per atom. Opposed spins can themselves lower the symmetry and reach such a state, so the difference between the two orders may be off by as much."]}, "notes": ["In a magnetic alloy or element, B3LYP has several states of the d orbitals, and one of lower symmetry may lie below this one. In our tests in HSE06 one did in four of eight such metals, by 0.04 to 0.21 eV per atom. Opposed spins can themselves lower the symmetry and reach such a state, so the difference between the two orders may be off by as much.", "B3LYP began from r²SCAN's result, and ran on a coarser k-mesh. Its energy is corrected to the usual mesh by the change that r²SCAN shows between the two, which in a metal leaves it uncertain by 5 to 20 meV per atom."], "structure": {"cell": {"a": 6.051}, "sites": [["Ru", "8c", 0.25, 0.25, 0.25], ["Mn", "4a", 0, 0, 0], ["Ga", "4b", 0.5, 0.5, 0.5]], "relaxed_in": "B3LYP", "starting_structure": "a calculated one from the Materials Cloud three-dimensional crystals database, as copied in the data set Massive Atomic Diversity", "before_relaxation": {"space_group": "Fm-3m", "cell": {"a": 5.913}, "sites": [["Ru", "8c", 0.25, 0.25, 0.25], ["Mn", "4a", 0, 0, 0], ["Ga", "4b", 0.5, 0.5, 0.5]]}}, "values": {"volume_Å3_per_atom": 13.85, "density_g_per_cm3": 9.8, "formation_energy_eV_per_atom": -0.306, "band_gap_eV": 0.0, "magnetic_order": "antiferromagnetic", "net_spin_moment_μB_per_formula_unit": 0.0, "largest_atomic_spin_moment_μB": 3.49}, "notes_on_the_results": {"notes": ["Relaxed Ru₂MnGa: space group Fm-3m, 4 atoms in the primitive cell, 13.85 Å³ per atom, 9.80 g/cm³", "Neighbours: Ru has 4 Mn at 2.62 Å, 4 Ga at 2.62 Å and 6 Ru at 3.03 Å. Mn has 8 Ru at 2.62 Å and 6 Ga at 3.03 Å. Ga has 8 Ru at 2.62 Å and 6 Mn at 3.03 Å.", "Formation energy: −0.306 eV per atom, from hcp Ru (space group P6_3/mmc), antiferromagnetic δ-Mn (space group Im-3m, not its usual form) and α-Ga (space group Cmce).", "Magnetism: undecided, since B3LYP can't rank its best parallel and opposed orders. The results here are for the one that is antiferromagnetic, with no net moment. Spins are opposed in half of the Mn–Mn pairs at 4.28 Å and in all at 6.05 Å. The spins form alternating (111) layers, 3.5 Å apart. The moments within atomic spheres, whose radii are about 0.4 of each atom's shortest bond and so grow with it, are Ru ±0.13, Mn ±3.49 μB. r²SCAN searched the magnetic orders from six collinear starts, and its best whose large Mn spins aren't parallel was then relaxed in B3LYP too. In B3LYP that lies 46 meV per Mn below the state whose large Mn spins are parallel, give or take 80 on these k-meshes, which is too little to rank them. The order that can't be ranked against this one has a net moment. In r²SCAN itself, the best order with opposed spins lies 47 meV per Mn below parallel spins.", "This order strains the crystal by up to 0.2%, which is averaged out in the structure above.", "r²SCAN had relaxed the crystal to 13.22 Å³ per atom.", "Band gap (B3LYP): none, so it is a metal."]}, "run_times": {"this_calculation": ["r²SCAN single point, 2 runs (4 atoms, spin-polarised): 6 s (6×6×6 k-mesh) and 13 s (9×9×9 k-mesh, light settings) on 4 vCPUs.", "r²SCAN relaxation (4 atoms, 9×9×9 k-mesh, spin-polarised, 3 steps): 9 s on 4 vCPUs (AMD EPYC).", "r²SCAN relaxation, 2 runs (spin-polarised): 10 s (4 atoms, 16×16×16 k-mesh, 4 steps) and 10 s (8 atoms, 392 k-points, 5 steps) on 16 vCPUs (AMD EPYC).", "r²SCAN single point, 12 runs: from 7 s (4 atoms, 9×9×9 k-mesh, light settings) to 40 s (16 atoms, 216 k-points, spin-polarised, light settings) on 4 vCPUs, summing to 3.5 min.", "B3LYP single point, 4 runs (spin-polarised): from 69 s (4 atoms, 8×8×8 k-mesh) to 5.6 min (8 atoms, 256 k-points) on 16 vCPUs, summing to 12 min.", "B3LYP relaxation, 2 runs (spin-polarised): 4.4 min (4 atoms, 8×8×8 k-mesh, 4 steps) and 10 min (8 atoms, 256 k-points, 5 steps) on 16 vCPUs.", "Together these used 7.3 vCPU-hours."]}}